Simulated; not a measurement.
{"formula": "SnSeS", "space_group": "P3m1", "property": "point defect", "of": {"defect": "Sn vacancy"}, "method": {"name": "r²SCAN+rVV10 supercell at one k-point, searched from several starting structures in PBEsol, corrected for its size, and set against HSE06's band edges", "program": "VASP 6.6.1, with our DFT code for the band edges and the permittivity, and pydefect 0.10.1 for the correction"}, "notes": ["Charges from +4 to −4 were calculated, in a supercell of 54 atoms whose images lie 11.2 Å apart. There, at one mean-value k-point, away from Γ, VASP relaxed 57 defect structures with PBEsol, and then, with r²SCAN+rVV10, the best at each charge that the defect held. A relaxation stops, often at its first step in the second functional, once it is predicted to gain under 4 meV more in the first or 8 meV in the second, and that gain is counted. One that runs out of steps may have up to 50 meV left. The size correction (after Kumagai and Oba) uses a static permittivity of 6.7 to 19.0 by axis.", "The remaining notes are on the crystal's structure and ground state.", "The gap in r²SCAN+rVV10 is typically 20 to 30% too narrow, by our tests.", "With spin–orbit coupling a gap in r²SCAN+rVV10 is usually too narrow, so it needn't be nearer the real one than the gap without."], "caution": "Some of these results are doubtful; see the notes after them.", "structure": {"cell": {"a": 3.744, "c": 6.097}, "sites": [["Sn", "1a", 0, 0, 0], ["Se", "1b", "1/3", "2/3", 0.2611], ["S", "1c", "2/3", "1/3", 0.7624]], "relaxed_in": "r²SCAN+rVV10", "starting_structure": "a calculated one from the Materials Project"}, "values": {"host_band_gap_eV": 1.62, "stable_charges": [4, 2, 1, 0], "transition_levels": [{"charges": "+4/+2", "above_valence_band_eV": 0.11, "below_conduction_band_eV": 1.51}, {"charges": "+2/+1", "above_valence_band_eV": 0.49, "below_conduction_band_eV": 1.14}, {"charges": "+1/0", "above_valence_band_eV": 0.68, "below_conduction_band_eV": 0.95}], "formation_energy_with_fermi_level_at_valence_band_top_eV": {"+4": 0.21, "+3": 0.79, "+2": 0.43, "+1": 0.91, "0": 1.59, "-1": 3.87, "-2": 5.27, "-3": 7.31}, "formation_energy_with_fermi_level_in_mid_gap_eV": 1.59, "growth_for_these_energies": {"favours_the_defect": "most", "chemical_potentials_from_elements_at_0_K_eV": {"Sn": -1.33}, "in_equilibrium_with": ["the phases into which the crystal would decompose, in its place", "elemental Se", "solid SnSe₂ from the Materials Project"]}, "opposite_growth": {"chemical_potentials_from_elements_at_0_K_eV": {"Sn": -0.58}, "in_equilibrium_with": ["the phases into which the crystal would decompose, in its place", "solid SnSe₂ from the Materials Project", "solid SnSe from the Materials Project"], "adds_to_formation_energy_eV": 0.75}, "unpaired_electrons": {"+4": 0, "+2": 0, "+1": 1, "0": 0}, "capture_of_a_carrier": {"charge_before": 1, "captures": "electron", "zero_phonon_line_eV": 0.95, "relaxation_energy_eV": 0.64, "mean_phonon_energy_meV": 24, "huang_rhys_factor": 27.1, "classical_barrier_to_nonradiative_capture_eV": 0.04, "emission_peak_if_radiative_eV": null, "emission_width_at_300_K_eV": null}}, "ground_state": {"method": "r²SCAN+rVV10", "program": "our DFT code", "energy_above_hull_meV_per_atom": 14, "magnetic_order": "none"}, "notes_on_the_results": {"notes": ["Aligned by the mean electrostatic potential, HSE06's valence-band top lies 0.24 eV below r²SCAN+rVV10's, and its conduction-band bottom 0.18 eV above r²SCAN+rVV10's, whose gap is 1.20 eV with the supercell's settings. These values leave out spin–orbit coupling, which narrows the ground state's gap by 0.12 eV. Unless it is said below, a deep level stays put while those edges move, so its depth changes by that edge's shift.", "The level (+4/+2) takes more than one electron at once (negative U), and there the charge +3 lies 0.47 eV higher. No negative state was found to be stable in the gap (though the crossing (0/−2) lies only 0.22 eV inside the conduction band).", "At a charge of 0, one Se atom nearby moves 2.2 Å, into the empty site, and then has 2 Se at 2.51 Å and 2 S at 2.73 Å. At a charge of +1, with one unpaired electron and 83% of the atoms' spin on one S and one Se, one Se atom nearby moves 2.5 Å, into the empty site, and then has 2 Se at 2.44 Å and 3 S at 2.80 to 2.89 Å. At a charge of +2, one Se atom nearby moves 2.8 Å, into the empty site, and then has 1 S at 2.24 Å and 2 Se at 2.55 Å. At a charge of +4, one S atom nearby moves 2.1 Å, and then has 1 Se at 2.26 Å and 1 Sn at 2.59 Å, and 6 atoms have between them formed 2 S–Se bonds of 2.22 to 2.26 Å and 2 Se–Se bonds of 2.36 to 2.43 Å.", "At a charge of −2 it or the atoms near it can rearrange, but the best such structure that was found misses being stable by 0.43 eV where it comes nearest: its 3 nearest S (at first 2.60 Å away) move by up to 0.4 Å outwards and 0.5 Å inwards, and its 3 nearest Se (at first 2.68 Å away) move by up to 0.3 Å outwards and 0.8 Å inwards, and one S and one Se have formed a bond of 2.28 Å.", "These energies put the crystal 14 meV per atom above its competing phases of other formulas, which is within the functional's error, so it is taken as level with them, which narrows the chemical potentials' range or fixes them.", "At a charge of +1 the defect can capture an electron from the conduction-band bottom, which frees 0.95 eV. The atoms then move, by 6.6 amu^½ Å in mass-weighted distance, and give 0.64 eV to phonons, so the emission peaks at 0.31 eV. Of that relaxation, 0.12 eV is the correction for the cell's size, mostly for the ions' polarisation beyond it. The motion and its forces are only those within the cell. By the forces that set off that motion, the phonons' mean energy is 24 meV, and so the Huang–Rhys factor is 27. That makes the band 0.29 eV wide at half its height in the cold, and 0.44 eV at 300 K. The two states' parabolas cross 0.04 eV up, which is the classical barrier to capture without light. Any error in HSE06's gap passes into these energies. Stiff modes rule the phonons' mean energy, so the Huang–Rhys factor is a lower bound. By these energies so much of what the capture frees goes to phonons that it would hardly give light, so its peak and width are only for information. In our tests in GaN, this method's emission peaks were 0.15 to 0.9 eV too low.", "At a charge of −2 or above, the vacancy's holes can bond the anions around it in many ways. So further starting structures brought those anions together, or moved one towards the empty site. The most promising new structures, if any, were also relaxed in r²SCAN+rVV10, and count where it finds them clearly lower. A still lower one isn't ruled out. That near the valence-band top, and at so high a charge, (+4/+2) may not lie in the gap at all, given the error of the correction for the cell's size.", "These numbers aren't settled, and are only for information. With the Fermi level at the valence-band top, the formation energy came out at 9.64 eV at a charge of −4.", "The size correction reaches 1.9 eV, so the energy at a charge of −3 is less sure. The level (+4/+2) lies inside r²SCAN's own valence band, and would leave the gap if it moved with that edge to HSE06's. The charge +1 is stable by only 0.09 eV, which is within this method's error, so it may not be stable at all. At a charge of 0, +1 and +2 it has in effect become Se on Sn's site beside a vacancy of Se. No barrier to that change was calculated, so a plain vacancy may persist, with other levels. Only the nearest neighbours are listed, so longer bonds may be left out.", "The remaining notes are on the crystal's structure and ground state.", "Another structure of this formula, one from OQMD in space group Pmn2_1, lies 9 meV per atom below the crystal."], "on_the_method": {"known_error": "This sort of defect wasn't checked systematically, but donors' levels deeper than 0.1 eV were 0.4 eV from measured ones on average, and anion vacancies' 0.6 eV; formation energies were 0.5 eV off for Schottky and Frenkel pairs, nearly all in halides, and a like calculation of neutral oxygen vacancies was 0.8 eV off."}}, "run_times": {"this_property": ["Our DFT code, r²SCAN single point, 2 runs (3 atoms): 6 s (144 k-points) and 11 s (600 k-points) on 4 vCPUs (AMD EPYC).", "Our DFT code, r²SCAN single point with band energies, 3 runs (3 atoms, 144 k-points): from 6 s (bands at 35 k-points) to 8 s (bands at 127 k-points) on 4 vCPUs (AMD EPYC), summing to 20 s.", "Our DFT code, HSE06 single point with band energies (3 atoms, 243 k-points, bands at 5 k-points): 41 s on 16 vCPUs (Intel Xeon).", "Our DFT code, r²SCAN single point with band energies (3 atoms, 288 k-points, bands at 4 k-points): 4 s on 4 vCPUs (Intel Xeon).", "Our DFT code, r²SCAN DFPT Γ-point phonons, permittivity and Born charges with their ground state (3 atoms, 243 k-points, further k-points of its own for the field's response): 44 s on 4 vCPUs (Intel Xeon).", "pydefect, finite-size charge corrections, 59 runs: 2 to 4 s each on 4 vCPUs, summing to 2.3 min.", "Its runs, timed or not, include those on the perfect crystal, and any on an element, but not those behind its hull of competing phases."]}}